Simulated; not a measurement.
{"series": "on hydroxylated monoclinic HfO₂(-111), with 2.3 terminal OH and 2.3 bridging OH per nm²: first AlL₃ binds at O–H and loses L as HL; and in this step H₂O replaces the grafted group's L with OH, releasing HL", "what_changes": "the ligand L", "about": "These values are gathered from the members' own records, and the series may have further members that aren't given here. A pair of members is compared in the methods that have both. The methods disagree on it if two put it in opposite orders, each by more than any stated margin, and it's otherwise too close to tell if one is within that margin. Signs are counted likewise. A percentage is null where the mean size is within the margin. Agreement between methods doesn't show that they're right.", "quantities": [{"quantity": "the barrier from the lowest earlier minimum on the surface to the saddle, in eV", "methods_and_checks": ["Plane-wave PAW DFT on slabs in VASP 6.6.1, with no zero-point terms. A learned potential proposed the structures, r²SCAN+rVV10 converged them, and any other method is a single point on those. This sort of step missed our check against measurements. Against 4 measured apparent activation energies, of silanes with silica's OH and of water with Al–CH₃, with zero-point terms added, r²SCAN+rVV10 was off by 0.27 eV on average (31% of their mean size), and too low in 2. On the same structures the error was 0.26 eV (30%) in HSE06-D3(BJ), 0.28 eV (33%) in rev-vdW-DF2, 0.48 eV (56%) in RPBE. Of 5 differences over 0.3 eV between those cases, r²SCAN+rVV10 had the right sign in 3, and was off by 0.45 eV (55%) on average. One reference was measured in supercritical CO₂, and one is our slope through two measured rates. No barrier of a metal precursor, or on a nitride, was checked. As a rough test of energies, one molecule's ligand exchanges in r²SCAN+rVV10 released this share of a whole cycle's measured heat, which includes the film's condensation: 72% for Al₂O₃. These checks, and any counts of repeated searches, are from calculations in our DFT code, another code. On our DFT code's structures for 81 cases, VASP's barriers and energies differed from that code's by a mean 0.016 eV in r²SCAN+rVV10 (1.4% of their mean size), by 0.009 eV or less in HSE06-D3(BJ) and RPBE (under 1%), and by 0.031 eV in rev-vdW-DF2 (3%). In the 38 quickest of 64 cases that were repeated whole, r²SCAN+rVV10's values differed by a median 0.013 eV (1%). But three of those searches ended with another path or site, and had values up to fourfold, or 1.5 eV, apart. RPBE has no dispersion term, so can put a state that dispersion binds, as it does a large adsorbed molecule, far too high. The methods' agreement is therefore also counted without it."], "members": [{"member": "Cl", "note": "Its own record lists a doubt. It counts from the gas bound at another site.", "r²SCAN+rVV10": 1.44, "HSE06-D3(BJ)": 1.47, "rev-vdW-DF2": 1.36, "RPBE": 1.28}, {"member": "Et", "note": "Its own record lists a doubt. It counts from the gas bound at another site.", "r²SCAN+rVV10": 1.04, "HSE06-D3(BJ)": 1.1, "rev-vdW-DF2": 1.0, "RPBE": 0.72}, {"member": "Me", "note": "Its own record lists a doubt. It counts from the gas bound at another site.", "r²SCAN+rVV10": 0.99, "HSE06-D3(BJ)": 1.04, "rev-vdW-DF2": 0.94, "RPBE": 0.85}], "agreement": {"margin": 0.03, "all methods but RPBE": {"on_each_member's_sign": {"agree": 3, "disagree": 0}, "on_each_pair's_order": {"agree": 3, "disagree": 0}}, "all methods": {"on_each_member's_sign": {"agree": 3, "disagree": 0}, "on_each_pair's_order": {"agree": 2, "disagree": 1}}, "HSE06-D3(BJ) against r²SCAN+rVV10": {"on_each_member's_sign": {"agree": 3, "disagree": 0}, "on_each_pair's_order": {"agree": 3, "disagree": 0}, "mean_difference": 0.0467, "mean_absolute_difference_as_percent_of_the_mean_size": 4.0, "mean_absolute_difference_in_changes_between_members_as_percent_of_their_mean_size": 6.7}, "rev-vdW-DF2 against r²SCAN+rVV10": {"on_each_member's_sign": {"agree": 3, "disagree": 0}, "on_each_pair's_order": {"agree": 3, "disagree": 0}, "mean_difference": -0.0567, "mean_absolute_difference_as_percent_of_the_mean_size": 4.9, "mean_absolute_difference_in_changes_between_members_as_percent_of_their_mean_size": 8.9}, "RPBE against r²SCAN+rVV10": {"on_each_member's_sign": {"agree": 3, "disagree": 0}, "on_each_pair's_order": {"agree": 2, "disagree": 1}, "mean_difference": -0.207, "mean_absolute_difference_as_percent_of_the_mean_size": 17.9, "mean_absolute_difference_in_changes_between_members_as_percent_of_their_mean_size": 40.0}}}, {"quantity": "the largest rise on the whole way from the reactants to the products, any desorption included, in eV", "methods_and_checks": ["Plane-wave PAW DFT on slabs in VASP 6.6.1, with no zero-point terms. A learned potential proposed the structures, r²SCAN+rVV10 converged them, and any other method is a single point on those. This sort of step missed our check against measurements. Against 4 measured apparent activation energies, of silanes with silica's OH and of water with Al–CH₃, with zero-point terms added, r²SCAN+rVV10 was off by 0.27 eV on average (31% of their mean size), and too low in 2. On the same structures the error was 0.26 eV (30%) in HSE06-D3(BJ), 0.28 eV (33%) in rev-vdW-DF2, 0.48 eV (56%) in RPBE. Of 5 differences over 0.3 eV between those cases, r²SCAN+rVV10 had the right sign in 3, and was off by 0.45 eV (55%) on average. One reference was measured in supercritical CO₂, and one is our slope through two measured rates. No barrier of a metal precursor, or on a nitride, was checked. As a rough test of energies, one molecule's ligand exchanges in r²SCAN+rVV10 released this share of a whole cycle's measured heat, which includes the film's condensation: 72% for Al₂O₃. These checks, and any counts of repeated searches, are from calculations in our DFT code, another code. On our DFT code's structures for 81 cases, VASP's barriers and energies differed from that code's by a mean 0.016 eV in r²SCAN+rVV10 (1.4% of their mean size), by 0.009 eV or less in HSE06-D3(BJ) and RPBE (under 1%), and by 0.031 eV in rev-vdW-DF2 (3%). In the 38 quickest of 64 cases that were repeated whole, r²SCAN+rVV10's values differed by a median 0.013 eV (1%). But three of those searches ended with another path or site, and had values up to fourfold, or 1.5 eV, apart. RPBE has no dispersion term, so can put a state that dispersion binds, as it does a large adsorbed molecule, far too high. The methods' agreement is therefore also counted without it."], "members": [{"member": "Cl", "note": "Its own record lists a doubt. It counts from the gas bound at another site.", "r²SCAN+rVV10": 1.44, "HSE06-D3(BJ)": 1.47, "rev-vdW-DF2": 1.36, "RPBE": 1.28}, {"member": "Et", "note": "Its own record lists a doubt. It counts from the gas bound at another site.", "r²SCAN+rVV10": 1.04, "HSE06-D3(BJ)": 1.1, "rev-vdW-DF2": 1.0, "RPBE": 0.72}, {"member": "Me", "note": "Its own record lists a doubt. It counts from the gas bound at another site.", "r²SCAN+rVV10": 0.99, "HSE06-D3(BJ)": 1.04, "rev-vdW-DF2": 0.94, "RPBE": 0.85}], "agreement": {"margin": 0.03, "all methods but RPBE": {"on_each_member's_sign": {"agree": 3, "disagree": 0}, "on_each_pair's_order": {"agree": 3, "disagree": 0}}, "all methods": {"on_each_member's_sign": {"agree": 3, "disagree": 0}, "on_each_pair's_order": {"agree": 2, "disagree": 1}}, "HSE06-D3(BJ) against r²SCAN+rVV10": {"on_each_member's_sign": {"agree": 3, "disagree": 0}, "on_each_pair's_order": {"agree": 3, "disagree": 0}, "mean_difference": 0.0467, "mean_absolute_difference_as_percent_of_the_mean_size": 4.0, "mean_absolute_difference_in_changes_between_members_as_percent_of_their_mean_size": 6.7}, "rev-vdW-DF2 against r²SCAN+rVV10": {"on_each_member's_sign": {"agree": 3, "disagree": 0}, "on_each_pair's_order": {"agree": 3, "disagree": 0}, "mean_difference": -0.0567, "mean_absolute_difference_as_percent_of_the_mean_size": 4.9, "mean_absolute_difference_in_changes_between_members_as_percent_of_their_mean_size": 8.9}, "RPBE against r²SCAN+rVV10": {"on_each_member's_sign": {"agree": 3, "disagree": 0}, "on_each_pair's_order": {"agree": 2, "disagree": 1}, "mean_difference": -0.207, "mean_absolute_difference_as_percent_of_the_mean_size": 17.9, "mean_absolute_difference_in_changes_between_members_as_percent_of_their_mean_size": 40.0}}}, {"quantity": "the saddle's energy from the gas, in eV", "methods_and_checks": ["Plane-wave PAW DFT on slabs in VASP 6.6.1, with no zero-point terms. A learned potential proposed the structures, r²SCAN+rVV10 converged them, and any other method is a single point on those. This sort of step missed our check against measurements. Against 4 measured apparent activation energies, of silanes with silica's OH and of water with Al–CH₃, with zero-point terms added, r²SCAN+rVV10 was off by 0.27 eV on average (31% of their mean size), and too low in 2. On the same structures the error was 0.26 eV (30%) in HSE06-D3(BJ), 0.28 eV (33%) in rev-vdW-DF2, 0.48 eV (56%) in RPBE. Of 5 differences over 0.3 eV between those cases, r²SCAN+rVV10 had the right sign in 3, and was off by 0.45 eV (55%) on average. One reference was measured in supercritical CO₂, and one is our slope through two measured rates. No barrier of a metal precursor, or on a nitride, was checked. As a rough test of energies, one molecule's ligand exchanges in r²SCAN+rVV10 released this share of a whole cycle's measured heat, which includes the film's condensation: 72% for Al₂O₃. These checks, and any counts of repeated searches, are from calculations in our DFT code, another code. On our DFT code's structures for 81 cases, VASP's barriers and energies differed from that code's by a mean 0.016 eV in r²SCAN+rVV10 (1.4% of their mean size), by 0.009 eV or less in HSE06-D3(BJ) and RPBE (under 1%), and by 0.031 eV in rev-vdW-DF2 (3%). In the 38 quickest of 64 cases that were repeated whole, r²SCAN+rVV10's values differed by a median 0.013 eV (1%). But three of those searches ended with another path or site, and had values up to fourfold, or 1.5 eV, apart. RPBE has no dispersion term, so can put a state that dispersion binds, as it does a large adsorbed molecule, far too high. The methods' agreement is therefore also counted without it."], "members": [{"member": "Cl", "note": "Its own record lists a doubt.", "r²SCAN+rVV10": -0.09, "HSE06-D3(BJ)": 0.05, "rev-vdW-DF2": 0.0, "RPBE": 0.5}, {"member": "Et", "note": "Its own record lists a doubt.", "r²SCAN+rVV10": -0.4, "HSE06-D3(BJ)": -0.24, "rev-vdW-DF2": -0.29, "RPBE": -0.04}, {"member": "Me", "note": "Its own record lists a doubt.", "r²SCAN+rVV10": -0.46, "HSE06-D3(BJ)": -0.3, "rev-vdW-DF2": -0.34, "RPBE": 0.15}], "agreement": {"margin": 0.03, "all methods but RPBE": {"on_each_member's_sign": {"agree": 2, "disagree": 1}, "on_each_pair's_order": {"agree": 3, "disagree": 0}}, "all methods": {"on_each_member's_sign": {"agree": 1, "disagree": 2}, "on_each_pair's_order": {"agree": 2, "disagree": 1}}, "HSE06-D3(BJ) against r²SCAN+rVV10": {"on_each_member's_sign": {"agree": 2, "disagree": 1}, "on_each_pair's_order": {"agree": 3, "disagree": 0}, "mean_difference": 0.153, "mean_absolute_difference_as_percent_of_the_mean_size": 48.4, "mean_absolute_difference_in_changes_between_members_as_percent_of_their_mean_size": 5.4}, "rev-vdW-DF2 against r²SCAN+rVV10": {"on_each_member's_sign": {"agree": 2, "disagree": 0, "too_close_to_tell": 1}, "on_each_pair's_order": {"agree": 3, "disagree": 0}, "mean_difference": 0.107, "mean_absolute_difference_as_percent_of_the_mean_size": 33.7, "mean_absolute_difference_in_changes_between_members_as_percent_of_their_mean_size": 8.1}, "RPBE against r²SCAN+rVV10": {"on_each_member's_sign": {"agree": 1, "disagree": 2}, "on_each_pair's_order": {"agree": 2, "disagree": 1}, "mean_difference": 0.52, "mean_absolute_difference_as_percent_of_the_mean_size": 164.2, "mean_absolute_difference_in_changes_between_members_as_percent_of_their_mean_size": 67.6}}}, {"quantity": "the adsorption energy, in eV", "methods_and_checks": ["Plane-wave PAW DFT on slabs in VASP 6.6.1, with no zero-point terms. A learned potential proposed the structures, r²SCAN+rVV10 converged them, and any other method is a single point on those. This sort of step missed our check against measurements. Against 4 measured apparent activation energies, of silanes with silica's OH and of water with Al–CH₃, with zero-point terms added, r²SCAN+rVV10 was off by 0.27 eV on average (31% of their mean size), and too low in 2. On the same structures the error was 0.26 eV (30%) in HSE06-D3(BJ), 0.28 eV (33%) in rev-vdW-DF2, 0.48 eV (56%) in RPBE. Of 5 differences over 0.3 eV between those cases, r²SCAN+rVV10 had the right sign in 3, and was off by 0.45 eV (55%) on average. One reference was measured in supercritical CO₂, and one is our slope through two measured rates. No barrier of a metal precursor, or on a nitride, was checked. As a rough test of energies, one molecule's ligand exchanges in r²SCAN+rVV10 released this share of a whole cycle's measured heat, which includes the film's condensation: 72% for Al₂O₃. These checks, and any counts of repeated searches, are from calculations in our DFT code, another code. On our DFT code's structures for 81 cases, VASP's barriers and energies differed from that code's by a mean 0.016 eV in r²SCAN+rVV10 (1.4% of their mean size), by 0.009 eV or less in HSE06-D3(BJ) and RPBE (under 1%), and by 0.031 eV in rev-vdW-DF2 (3%). In the 38 quickest of 64 cases that were repeated whole, r²SCAN+rVV10's values differed by a median 0.013 eV (1%). But three of those searches ended with another path or site, and had values up to fourfold, or 1.5 eV, apart. RPBE has no dispersion term, so can put a state that dispersion binds, as it does a large adsorbed molecule, far too high. The methods' agreement is therefore also counted without it."], "members": [{"member": "Cl", "note": "Its own record lists a doubt.", "r²SCAN+rVV10": -1.53, "HSE06-D3(BJ)": -1.42, "rev-vdW-DF2": -1.36, "RPBE": -0.78}, {"member": "Et", "note": "Its own record lists a doubt.", "r²SCAN+rVV10": -1.44, "HSE06-D3(BJ)": -1.34, "rev-vdW-DF2": -1.29, "RPBE": -0.76}, {"member": "Me", "note": "Its own record lists a doubt.", "r²SCAN+rVV10": -1.44, "HSE06-D3(BJ)": -1.34, "rev-vdW-DF2": -1.28, "RPBE": -0.7}], "agreement": {"margin": 0.03, "all methods but RPBE": {"on_each_member's_sign": {"agree": 3, "disagree": 0}, "on_each_pair's_order": {"agree": 2, "disagree": 0, "too_close_to_tell": 1}}, "all methods": {"on_each_member's_sign": {"agree": 3, "disagree": 0}, "on_each_pair's_order": {"agree": 1, "disagree": 0, "too_close_to_tell": 2}}, "HSE06-D3(BJ) against r²SCAN+rVV10": {"on_each_member's_sign": {"agree": 3, "disagree": 0}, "on_each_pair's_order": {"agree": 2, "disagree": 0, "too_close_to_tell": 1}, "mean_difference": 0.103, "mean_absolute_difference_as_percent_of_the_mean_size": 7.0, "mean_absolute_difference_in_changes_between_members_as_percent_of_their_mean_size": 11.1}, "rev-vdW-DF2 against r²SCAN+rVV10": {"on_each_member's_sign": {"agree": 3, "disagree": 0}, "on_each_pair's_order": {"agree": 2, "disagree": 0, "too_close_to_tell": 1}, "mean_difference": 0.16, "mean_absolute_difference_as_percent_of_the_mean_size": 10.9, "mean_absolute_difference_in_changes_between_members_as_percent_of_their_mean_size": 22.2}, "RPBE against r²SCAN+rVV10": {"on_each_member's_sign": {"agree": 3, "disagree": 0}, "on_each_pair's_order": {"agree": 1, "disagree": 0, "too_close_to_tell": 2}, "mean_difference": 0.723, "mean_absolute_difference_as_percent_of_the_mean_size": 49.2, "mean_absolute_difference_in_changes_between_members_as_percent_of_their_mean_size": 77.8}}}, {"quantity": "the reaction energy, in eV", "methods_and_checks": ["Plane-wave PAW DFT on slabs in VASP 6.6.1, with no zero-point terms. A learned potential proposed the structures, r²SCAN+rVV10 converged them, and any other method is a single point on those. This sort of step missed our check against measurements. Against 4 measured apparent activation energies, of silanes with silica's OH and of water with Al–CH₃, with zero-point terms added, r²SCAN+rVV10 was off by 0.27 eV on average (31% of their mean size), and too low in 2. On the same structures the error was 0.26 eV (30%) in HSE06-D3(BJ), 0.28 eV (33%) in rev-vdW-DF2, 0.48 eV (56%) in RPBE. Of 5 differences over 0.3 eV between those cases, r²SCAN+rVV10 had the right sign in 3, and was off by 0.45 eV (55%) on average. One reference was measured in supercritical CO₂, and one is our slope through two measured rates. No barrier of a metal precursor, or on a nitride, was checked. As a rough test of energies, one molecule's ligand exchanges in r²SCAN+rVV10 released this share of a whole cycle's measured heat, which includes the film's condensation: 72% for Al₂O₃. These checks, and any counts of repeated searches, are from calculations in our DFT code, another code. On our DFT code's structures for 81 cases, VASP's barriers and energies differed from that code's by a mean 0.016 eV in r²SCAN+rVV10 (1.4% of their mean size), by 0.009 eV or less in HSE06-D3(BJ) and RPBE (under 1%), and by 0.031 eV in rev-vdW-DF2 (3%). In the 38 quickest of 64 cases that were repeated whole, r²SCAN+rVV10's values differed by a median 0.013 eV (1%). But three of those searches ended with another path or site, and had values up to fourfold, or 1.5 eV, apart. RPBE has no dispersion term, so can put a state that dispersion binds, as it does a large adsorbed molecule, far too high. The methods' agreement is therefore also counted without it."], "members": [{"member": "Cl", "note": "Its own record lists a doubt.", "r²SCAN+rVV10": -0.11, "HSE06-D3(BJ)": 0.02, "rev-vdW-DF2": -0.09, "RPBE": -0.06}, {"member": "Et", "note": "Its own record lists a doubt.", "r²SCAN+rVV10": -2.29, "HSE06-D3(BJ)": -2.14, "rev-vdW-DF2": -2.19, "RPBE": -2.46}, {"member": "Me", "note": "Its own record lists a doubt.", "r²SCAN+rVV10": -2.34, "HSE06-D3(BJ)": -2.18, "rev-vdW-DF2": -2.23, "RPBE": -2.18}], "agreement": {"margin": 0.03, "all methods but RPBE": {"on_each_member's_sign": {"agree": 2, "disagree": 0, "too_close_to_tell": 1}, "on_each_pair's_order": {"agree": 3, "disagree": 0}}, "all methods": {"on_each_member's_sign": {"agree": 2, "disagree": 0, "too_close_to_tell": 1}, "on_each_pair's_order": {"agree": 2, "disagree": 1}}, "HSE06-D3(BJ) against r²SCAN+rVV10": {"on_each_member's_sign": {"agree": 2, "disagree": 0, "too_close_to_tell": 1}, "on_each_pair's_order": {"agree": 3, "disagree": 0}, "mean_difference": 0.147, "mean_absolute_difference_as_percent_of_the_mean_size": 9.3, "mean_absolute_difference_in_changes_between_members_as_percent_of_their_mean_size": 1.3}, "rev-vdW-DF2 against r²SCAN+rVV10": {"on_each_member's_sign": {"agree": 3, "disagree": 0}, "on_each_pair's_order": {"agree": 3, "disagree": 0}, "mean_difference": 0.0767, "mean_absolute_difference_as_percent_of_the_mean_size": 4.9, "mean_absolute_difference_in_changes_between_members_as_percent_of_their_mean_size": 4.0}, "RPBE against r²SCAN+rVV10": {"on_each_member's_sign": {"agree": 3, "disagree": 0}, "on_each_pair's_order": {"agree": 2, "disagree": 1}, "mean_difference": 0.0133, "mean_absolute_difference_as_percent_of_the_mean_size": 8.0, "mean_absolute_difference_in_changes_between_members_as_percent_of_their_mean_size": 14.8}}}]}